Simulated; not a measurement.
{"formula": "K3NaCd2F9", "space_group": "P-3m1", "property": "relaxed structure and formation energy", "method": {"name": "r²SCAN", "program": "dft", "known_error": "On oxides and halides in our tests, it missed measured formation enthalpies by 0.07 eV per atom and volumes by 1% on average. Its competing phases and elements may have used any of our builds. Put on one zero, their energies agreed within 0.13 meV per atom in nine of ten, but about one magnetic run in fifty ended in another state."}, "notes": ["A learned potential took the relaxation's first steps, and DFT finished it. No distortion of lower symmetry was looked for, except any that an order of spins or orbitals brings, so the crystal may be unstable against one.", "The hull is built from a list of measured and predicted phases of these elements, in the same method. Most of those were relaxed by a learned potential and then loosely by DFT, which in a few left the potential's cell as it was.", "The states at the Fermi level are averaged over about 0.1 eV.", "A label such as K1 counts that element's sites, in the structure's order.", "The formation energy is relative to bcc K, bcc Na, hcp Cd and F₂ molecules.", "Our list of phases has no other structure of this formula, so none was compared.", "Without a U, r²SCAN can turn an insulating oxide or halide with moments into a metal.", "r²SCAN can give a metal moments that are too large, or that the real one lacks, and can choose the wrong order."], "caution": "Some of these results are doubtful; see the notes after them.", "structure": {"cell": {"a": 6.089, "c": 7.518}, "sites": [["K", "1a", 0, 0, 0], ["K", "2d", "1/3", "2/3", 0.3594], ["Na", "1b", 0, 0, 0.5], ["Cd", "2d", "1/3", "2/3", 0.8318], ["F", "3e", 0.5, 0, 0], ["F", "6i", 0.1678, 0.8322, 0.6718]], "relaxed_in": "r²SCAN", "before_relaxation": {"source": "a calculated one from the Alexandria database", "space_group": "P-3m1", "cell": {"a": 6.22, "c": 7.683}, "sites": [["K", "1a", 0, 0, 0], ["K", "2d", "1/3", "2/3", 0.3594], ["Na", "1b", 0, 0, 0.5], ["Cd", "2d", "1/3", "2/3", 0.8321], ["F", "3e", 0.5, 0, 0], ["F", "6i", 0.1683, 0.8317, 0.672]]}}, "values": {"formation_energy_eV_per_atom": -2.589, "energy_above_hull_meV_per_atom": 18, "cohesive_energy_eV_per_atom": 3.5, "band_gap_eV": 0.0, "states_at_fermi_level_per_eV_per_atom": 0.2, "unenhanced_sommerfeld_coefficient_mJ_per_K2_per_mol_of_atoms": 0.46, "density_g_per_cm3": 3.69, "volume_Å3_per_atom": 16.09, "magnetic_order": "ferromagnetic", "kind_of_order_is_decided_in_this_method": false, "net_moment_μB_per_formula_unit": 1.0, "dimensions_of_bonding": 3, "is_polar": false, "nearest_neighbours_Å": {"Cd–F": 2.12, "Na–F": 2.19, "K–F": 2.93}, "neighbours": {"K1": "12 F at 3.04 Å [KF₁₂ cuboctahedron]", "K2": "12 F (3 at 2.93, 6 at 3.05 and 3 at 3.22 Å) [KF₁₂ cuboctahedron]", "Na": "6 F at 2.19 Å [NaF₆ octahedron]", "Cd": "6 F (3 at 2.12 and 3 at 2.17 Å) [CdF₆ octahedron]", "F1": "2 Cd at 2.17 Å (180° apart) and 4 K (2 at 3.04 and 2 at 3.22 Å)", "F2": "1 Cd at 2.12 Å, 1 Na at 2.19 Å and 4 K (1 at 2.93, 1 at 3.04 and 2 at 3.05 Å)"}, "shortest_distances_of_other_pairs_Å": {"K–Cd": 3.55, "K–Na": 3.67}, "lowest_mixture_of_other_formulas": [{"formula": "KCdF3", "space_group": "Pnma", "share_of_atoms": 0.667, "formation_energy_eV_per_atom": -2.707, "structure_is_from": "the Materials Project"}, {"formula": "KF2", "space_group": "I4/mmm", "share_of_atoms": 0.2, "formation_energy_eV_per_atom": -2.048, "structure_is_from": "our own calculations"}, {"formula": "NaF", "space_group": "Fm-3m", "share_of_atoms": 0.133, "formation_energy_eV_per_atom": -2.951, "structure_is_from": "the Materials Project"}], "energy_above_that_mixture_meV_per_atom": 18}, "notes_on_the_results": {"notes": ["Through its 6 F, Na shares corners with 6 Cd. Through its 6 F, Cd shares corners with 3 Na and 3 Cd (Cd–F–Cd 180°). That count leaves out K.", "The magnetic order is undecided, since a rougher run with opposed spins, which are slight within the atomic spheres, ended near or below parallel spins and wasn't followed up.", "Its Fermi level lies about 0.2 eV below a gap of about 5.0 eV, with 1 hole between them for every 15 atoms."]}, "run_times": {"relaxation_and_ground_state": ["The learned potential PET-MAD, first guess at the structure, which DFT may not use (15 atoms): 10 s on 4 vCPUs (AMD EPYC).", "r²SCAN single point, 6 runs (15 atoms): from 10 s (36 k-points, spin-polarised) to 31 s (100 k-points, spin-polarised, light settings) on 4 vCPUs (Intel Xeon), summing to 1.8 min.", "r²SCAN single point, 6 runs: from 6 s (30 atoms, 50 k-points, spin-polarised, light settings) to 35 s (30 atoms, 72 k-points, spin-polarised, light settings) on 16 vCPUs, summing to 2.0 min.", "r²SCAN relaxation (15 atoms, 144 k-points, spin-polarised, 5 steps): 21 s on 16 vCPUs (Intel Xeon).", "r²SCAN single point with band energies, 2 runs (15 atoms, 448 k-points, spin-polarised): 22 s (bands at 18 k-points) and 38 s (bands at 117 k-points) on 16 vCPUs (Intel Xeon).", "Together these used 62 vCPU-minutes."]}}